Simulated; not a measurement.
{"formula": "MgCrV(PO4)2F2", "space_group": "P-1", "property": "core-level binding energy in X-ray photoemission", "of": {"line": "F 1s"}, "method": {"name": "r²SCAN+U (U = 1 eV on Cr and 1 eV on V) without the valence electrons' spin–orbit coupling, with a core electron taken out of one atom in a supercell of 120 atoms, and the valence electrons relaxed (ΔSCF)", "program": "dft", "known_error": "We have set no line with a U against a measurement. Without one, r²SCAN's own energies in crystals with a gap were usually too high, by up to 1.3 eV for a 1s line and 3.8 for others."}, "notes": ["The spins were started in the crystal's antiferromagnetic order.", "Counted from the valence band's top, an energy tells as much of that top as of the atom's charge, and a spectrum that is counted from the Fermi level would lie higher.", "The energies are the calculation's own, with no measured line to set their scale. In the supercell, the DFT code's search for a lower state of the electrons was off. Satellites, vibrations and surfaces are left out.", "The remaining notes are on the crystal's structure and ground state.", "In our tests on oxides, the gap in r²SCAN with a U missed measured ones by 0.5 eV on average, and was about as often too wide as too narrow.", "r²SCAN+U can choose the wrong magnetic order, or give one to a crystal that really has none."], "values": {"binding_energy_from_the_valence_band_top_eV": 685.02, "counted_from": "the valence band's top"}, "structure": {"cell": {"a": 5.087, "b": 5.384, "c": 7.277, "alpha": 110.87, "beta": 108.65, "gamma": 91.8}, "sites": [["Mg", "1a", 0, 0, 0], ["Cr", "1c", 0, 0.5, 0], ["V", "1f", 0.5, 0, 0.5], ["P", "2i", 0.3834, 0.6038, 0.7453], ["O", "2i", 0.1791, 0.6812, 0.8688], ["O", "2i", 0.3095, 0.3103, 0.0897], ["O", "2i", 0.3231, 0.3014, 0.6261], ["O", "2i", 0.3466, 0.769, 0.6112], ["F", "2i", 0.1443, 0.8538, 0.2311]], "relaxed_in": "r²SCAN+U (U = 1 eV on Cr and 1 eV on V)", "starting_structure": "a calculated one from the Materials Project"}, "ground_state": {"method": "r²SCAN+U", "program": "dft", "energy_above_hull_meV_per_atom": 39, "magnetic_order": "antiferromagnetic"}, "notes_on_the_results": {"notes": ["The same calculation in plain r²SCAN gives 685.43 eV.", "The hole leaves the supercell charged. The DFT code adds 0.52 eV for its periodic images, with the electrons' permittivity of 3.2 to 3.8 that it gives in PBEsol+U."]}, "run_times": {"this_property": ["r²SCAN+U single point (30 atoms, 32 k-points, spin-polarised): 21 s on 16 vCPUs (AMD EPYC).", "PBEsol+U DFPT permittivity and Born charges with their ground state (30 atoms, 64 k-points, further k-points of its own for the field's response, spin-polarised): 2.1 min on 16 vCPUs (AMD EPYC).", "pydefect, image-charge correction: 2 s on 4 vCPUs (AMD EPYC).", "r²SCAN+U ΔSCF core-level binding energy from a ground state and a core-hole run (120 atoms, 8 k-points, spin-polarised): 12 min on 16 vCPUs (Intel Xeon).", "r²SCAN single point (30 atoms, 32 k-points, spin-polarised): 32 s on 16 vCPUs (AMD EPYC).", "r²SCAN ΔSCF core-level binding energy from a ground state and a core-hole run (120 atoms, 8 k-points, spin-polarised): 14 min on 16 vCPUs (Intel Xeon).", "Together these used 7.9 vCPU-hours."]}}